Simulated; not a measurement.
{"formula": "RbTl2NpF8", "space_group": "I-4m2", "property": "refractive index and optical absorption", "method": {"name": "r²SCAN by independent particles, moved to HSE06's gap, without excitons, local fields, phonons or spin–orbit coupling", "program": "dft", "known_error": "We have no test on magnets, and in our tests on 54 other crystals with direct gaps over 1.2 eV, it missed the refractive index measured below the gap by 3% on average."}, "notes": ["Spin–orbit coupling, which is left out, splits a partly filled f shell, and may change the gap and this spectrum markedly.", "The onsets share the error of HSE06's gap. We have no test on such magnets, and in our tests on four magnetic dioxides of actinides HSE06 missed the measured gap by 0.3 eV on average.", "Coordinates of k are in the reciprocal axes of the conventional cell.", "The remaining notes are on the crystal's structure and ground state.", "A partly filled 5f shell has several states in r²SCAN, and a calculation can end in one that is up to 0.1 eV per atom above the lowest, with another gap and another ranking of the magnetic orders.", "The ground state's moments on neptunium are the spins alone, without the orbital moments that spin–orbit coupling brings. The real moments on neptunium, and their order, may be quite different, or they may vanish.", "r²SCAN puts the filled 5f levels of neptunium too high and the empty ones too low, so the real gap may be much wider than r²SCAN's, as it was by 1.5 to 2 eV in our tests of three dioxides.", "r²SCAN can choose the wrong magnetic order, or give one to a crystal that really has none."], "caution": "Some of these results are doubtful; see the notes after them.", "structure": {"cell": {"a": 6.112, "c": 12.174}, "sites": [["Rb", "2a", 0, 0, 0], ["Tl", "2b", 0, 0, 0.5], ["Tl", "2c", 0, 0.5, 0.25], ["Np", "2d", 0, 0.5, 0.75], ["F", "16j", 0.2066, 0.2926, 0.6455]], "relaxed_in": "r²SCAN", "starting_structure": "a calculated one from the Alexandria database"}, "values": {"refractive_index_at_long_wavelengths": 1.75, "electronic_permittivity": 3.05, "refractive_index_at_589_nm": 1.85, "refractive_index_at_589_nm_by_polarisation": {"across c": 1.86, "along c": 1.83}, "birefringence_at_long_wavelengths": 0.026, "birefringence_at_589_nm": 0.054, "abbe_number": null, "onset_of_direct_absorption_at_1_per_μm_eV": 2.3, "onset_above_band_gap_eV": 0.05, "onset_of_direct_absorption_at_10_per_μm_eV": 3.3, "direct_absorption_at_589_nm_per_μm": 0, "efficiency_of_an_ideal_solar_cell_0.5_μm_thick_by_direct_absorption_percent": 14.4}, "ground_state": {"method": "r²SCAN", "program": "dft", "energy_above_hull_meV_per_atom": 40, "magnetic_order": "ferromagnetic", "kind_of_order_is_decided_in_this_method": false}, "notes_on_the_results": {"notes": ["Every transition is moved up by 1.62 eV, which makes the least direct gap 2.30 eV, as in HSE06. The band gap in HSE06 is 2.26 eV, and without phonons nothing is absorbed between the two.", "The transition across r²SCAN's least direct gap, at a point near k = (0.37, 0, 0), is weak: its Kane energy 2|p|²/m is 0.01 eV, as a mean over polarisations (0.02 across c and 0.00 along c). No transition at that point up to 3.0 eV higher has a mean Kane energy of 1 eV.", "The polarisations' onsets lie close together: their spread, from where one reaches 1 per μm to where all do, is 0.04 eV.", "Up to 9 eV, the mean ε₂, smoothed by 0.1 eV, has 7 peaks, of which the lowest in energy and the most prominent are 0.51 at 2.4 eV, 1.1 at 3.4 eV, 1.5 at 4.5 eV and 3.1 at 7.4 eV.", "The mean index doesn't rise from 656 nm to 486, where it is 1.82 and 1.79, so it has no Abbe number.", "Sunlight (AM1.5G) offers 9.7 mA/cm² above the band gap of 2.26 eV, of which a film 500 nm thick on a mirror, with no reflection at its front, absorbs 8.0. With only the radiative loss of a perfect absorber with that gap, a film's efficiency would be 14.4%. That is as uncertain as the absorption near the edge.", "The shift exceeds the gap that it corrects, so the strength of the absorption near the edge is uncertain. Where that absorption is strong, the index is uncertain too, even at long wavelengths. In a magnet one shift for all transitions is crude, and those within an ion's own shell, which colour many such crystals, are missing. Its magnetic order, with its orbitals, has less symmetry than the given structure, and so adds to any difference between polarisations. Domains, or warmth, would average that part out. With Tl and Np, spin–orbit coupling could lower the edge by anything from almost nothing to about 1.2 eV, and no value from this spectrum is corrected for that. If p, d or f levels of Tl and Np form a band edge, spin–orbit coupling mixes them, which can brighten a weak or forbidden transition, though not one that parity forbids. r²SCAN misplaces the f levels of Np, so the transitions from or to them are unreliable.", "The order of its spins splits polarisations that the given structure makes alike, so the spread of the onsets is unsure, and the birefringence may owe something to that order.", "The remaining notes are on the crystal's structure and ground state.", "The magnetic order is undecided, since the lowest states are too close to rank with confidence.", "A distortion to a lower symmetry strains the crystal by up to 0.2%, which is averaged out in the structure that is given."]}, "run_times": {"this_property": ["HSE06 single point with band energies, 3 runs (12 atoms, 32 k-points, spin-polarised): from 2.4 min to 3.9 min (both of those: bands at 5 k-points) on 16 vCPUs, summing to 9.0 min.", "PBEsol+U single point, 2 runs (12 atoms, 16 k-points, spin-polarised): 18 to 21 s each on 4 vCPUs (Intel Xeon).", "PBEsol+U search for the lowest filling of the orbitals (12 atoms, 16 k-points, spin-polarised, light settings): 49 s on 4 vCPUs (Intel Xeon).", "r²SCAN single point with independent-particle optics, 2 runs (12 atoms, 200 k-points, spin-polarised): 28 s (1 k-point for the optics, 30 empty bands) and 4.1 min (57 empty bands, k·p interpolation between the k-points) on 16 vCPUs.", "Together these used 3.7 vCPU-hours."]}}